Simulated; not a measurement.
{"subject": "A step of wet etching: the Mo–O bond of MoO₂(OH)–OMoO₂OH, attacked in water by H₃PO₄, with 1 further water molecule", "context": "The cluster is a free molecule that stands for one site of MoO₃, as on the metal in an oxidising bath, with no lattice to hold it. A metal starts with at most four neighbours here, fewer than it has in many solids, and so may react far more easily than its film. Its levels include its uptake of water, which is taken to be fast, so they aren't like for like with a nonmetal's. It can take up only the case's own few waters, which it shares with any second metal, so it may still have too few. The etchant is met in hot phosphoric acid. Clusters and etchants are crossed systematically, so this needn't be a workable etch, and one step's rate isn't a film's etch rate.", "cluster_smiles": "[O]=[Mo](=[O])([OH])[O:2][Mo:1](=[O])(=[O])[OH]", "etchant_smiles": "[OH:3]P(O)(O)=O", "numbered_atoms": "1 is the centre, 2 leaves it, and 3 or an atom like it attacks. Protons on N, O, S and halogens are free to move, so the names are of the starting forms.", "total_charge": 0, "method": {"search": "A learned potential (OrbMol-v2), with a correction for the solvent that we fitted to DFT, searched at random for the complexes, intermediates and saddles, with protons passing directly or by way of the other molecules. It kept only paths on which the named etchant breaks the named bond, though a water may bind the centre too, and which leave the cluster's other bonds whole. So an attack by another of the molecules, on another bond or on a capping group may be faster. It also left out structures with a further bridge to a metal, which can be much lower. Most of that search ran on a quicker network that we taught to copy the potential, which then refined the lowest. A second search tried more of the waters on each metal, and other ways of sharing them and their protons, at the minima and saddles of the likelier paths, and a third did so again at those that then seemed to decide the barrier. DFT converged those that seemed clearly lower, and ωB97M-V chose among them. B3LYP-D4 binds each of a metal's ligands about 10 kJ/mol more weakly than ωB97M-V. That, and its liking for H₃O⁺, were then allowed for in choosing those forms, the paths and the side wells. All structures are closed shells, so no path by way of radicals, or of the solid's own electrons and holes, was searched.", "structures_and_vibrations": "B3LYP-D4 in PySCF, in a C-PCM continuum of water with SMD's radii (but at least 2 Å for metals), then converged the lowest candidates, followed each saddle downhill to both its ends by relaxations in short steps, and gave the vibrations, by differences of its forces. Its basis is def2-SVP on H to F, and def2-TZVP on heavier atoms without the main groups' f functions, with diffuse functions on N, chalcogens and halogens. Every structure, vibration and energy here is from DFT or beyond. ", "energies": "Final energies are single points by PySCF, in the def2-TZVPD basis with density fitting, in SMD's continuum of water at 25 °C, with SMD18's radii for Br and I and at least 2 Å for each metal. Elements past Kr have def2's scalar-relativistic core potentials, and there is no other relativity, no spin–orbit coupling and no counterpoise correction. The second continuum is C-PCM, with 1.2 times the van der Waals radii (1.32 Å for H, and at least 2.4 Å for metals) and no surface tensions. The values in a vacuum are on the same structures. There most ions with two or more negative charges don't bind their last electrons, which only the basis holds in. CCSD(T) is a composite estimate of its basis limit in a vacuum, with ωB97M-V's solvation energy added: Hartree–Fock in quadruple zeta, MP2's correlation extrapolated from triple and quadruple zeta (both by PySCF), and Psi4's DLPNO-CCSD(T) less its local MP2 in triple zeta, with its normal cut-offs, but for a tight one on pairs and looser ones on triples. The bases are jun-cc-pV(n+d)Z for H, B to F and Al to Cl, cc-pwCVnZ for the d block, and aug-cc-pwCVnZ less its highest diffuse shell for the heavier p block, with core potentials from Cu on. The d block's outer cores and the heavier p block's d shells are correlated, and other cores are frozen. On 14 small reactions of ours, the local approximation was 0.014 eV (0.6% of their mean size) from canonical CCSD(T) on average, and at most 0.04 eV (3%), and bound every complex a little too weakly.", "charges_and_bond_orders": "Charges, Wiberg's bond orders (both in intrinsic atomic orbitals) and frontier levels are ωB97M-V's in SMD. Atoms are numbered by their lines in that point's own structure, and angles are in degrees.", "free_energies": "A free energy adds to each method's energy the zero-point and thermal terms of a rigid rotor and harmonic oscillator, with Grimme's free-rotor entropy for soft modes, at 1 mol/L. Each state is the lowest arrangement that was found for it, with no symmetry number or entropy of conformers, so values are for one bond. Changes of conformer and of hydrogen bonds, the moves of protons away from an intermediate's centre or within the reactants' and products' complexes, and a metal's uptake of water are all taken to be fast.", "barriers_and_rates": "The barrier is the largest rise in free energy along the path, from the separate reactants, their complex, or any intermediate that is reached before that rise's top. B3LYP-D4, with estimated thermal terms, judges which minima off the path are so reached. But where such a minimum seemed deep enough to raise the barrier, and its way in lay within about 30 kJ/mol of that top, ωB97M-V at 25 °C settles it for all methods. Every method's barrier is along the path that is lowest by ωB97M-V, which needn't be its own lowest. Rates are Eyring's, with no tunnelling or recrossing. The continuum is that of pure water at 25 °C at every temperature, which is a rough stand-in for a hot or concentrated bath, and its own entropy is counted in the energy. Bringing molecules together costs a gas's entropy here, so a barrier from the separate reactants probably grows too fast with temperature, by roughly 15 kJ/mol in 100 K, and these rates give no reliable activation energy."}, "known_errors": "These calculations missed their check against measurements, in every method. On 31 measured rates of molecules in water, ωB97M-V's barriers are 13 kJ/mol (17%) off on average, which is over a hundredfold in rate. It orders 49 of 53 clearly different pairs of molecules' rates rightly, but its differences are about as far off as the measured ones are large. Against 19 etch rates of Si, Ge and their compounds, each taken as one site's barrier, it's 27 kJ/mol (30%) off, and orders only 16 of 21 clear pairs rightly, so it doesn't predict selectivities. Its 22 activation energies are 30 kJ/mol (51%) too low on average. No molecule tested an oxidation, fluoride's attack on Si, or any bond of Si or Ge but Si–O, and nothing tested HfO₂, ZrO₂, a low-k film or any III–V compound but AlN. For metals, ωB97M-V's barriers are 15 kJ/mol (29%) too low on average for eight exchanges on dissolved Al and Ga. Against nine etch rates of metals' oxides they are 44 (54%) too low, and order only 8 of 14 clear pairs rightly. In our own tests, three new searches in place of the one, with an earlier and less thorough way of following them up, moved 102 barriers by 4 kJ/mol (6%) on average, 13 of them by over 10, and by at most 26. Converging and vibrating the structures again in a triple-zeta basis on every atom moved 21 smaller cases' barriers by 1.2 kJ/mol (1.4%) on average, and by at most 4. The forces leave out the grid's response. Adding it, on a finer grid, moved 34 structures' free energies by 0.3 kJ/mol on average (0.4% of a typical barrier), and by at most 3.", "separate_reactants": {"about": "The zero of every level is the cluster alone at 1 mol/L, and the etchant together with its waters at 1 mol/L, each in the continuum. Its metal has taken up no more water there, so the other levels include any that it then binds.", "cluster": {"centre": "Mo6", "centre's_charge": 1.97, "centre's_neighbours": [{"atoms": "Mo6–O5", "group": "O(Mo), which leaves", "length_ang": 1.88, "bond_order": 0.76, "charge": -0.8, "hydrogen_bonds_accepted": 0}, {"atoms": "Mo6–O7", "group": "O", "length_ang": 1.697, "bond_order": 1.72, "charge": -0.62, "hydrogen_bonds_accepted": 0, "angle_from_the_leaving_atom": 110}, {"atoms": "Mo6–O8", "group": "O", "length_ang": 1.695, "bond_order": 1.73, "charge": -0.61, "hydrogen_bonds_accepted": 0, "angle_from_the_leaving_atom": 108}, {"atoms": "Mo6–O9", "group": "OH", "length_ang": 1.867, "bond_order": 0.87, "charge": -0.77, "hydrogen_bonds_accepted": 0, "angle_from_the_leaving_atom": 111}], "highest_filled_eV": -11.493, "lowest_empty_eV": -0.696, "imaginary_modes_counted_as_real_per_cm": ["28i"]}, "etchant_with_its_waters": {"molecules": "H₃PO₄ + H₂O", "highest_filled_eV": -11.222}}, "mechanism": "binding first: the metal takes a new group, beside its waters or in place of one, and the bond breaks afterwards", "lowest_path_found": [{"point": "saddle 1", "what": "Between the two ends of its descents, Mo6–O10 forms.", "unstable_mode_per_cm": "89i", "that_mode_mostly_changes": ["Mo6–O10"], "free_energy_at_25_C_kJ_per_mol": {"ωB97M-V": 5.1, "PBE0-D3(BJ)": -1.9, "r²SCAN-D4": -5.9, "LC-ωPBE-D3(BJ)": 3.2, "ωB97M-V in C-PCM": -9.2}, "energy_without_thermal_terms_by_ωB97M-V_kJ_per_mol": -59.5, "centre": "Mo6", "centre's_charge": 1.95, "centre's_neighbours": [{"atoms": "Mo6–O5", "group": "O(Mo), which leaves", "length_ang": 1.885, "bond_order": 0.76, "charge": -0.79, "hydrogen_bonds_accepted": 0}, {"atoms": "Mo6–O7", "group": "O", "length_ang": 1.707, "bond_order": 1.63, "charge": -0.64, "hydrogen_bonds_accepted": 1, "angle_from_the_leaving_atom": 110}, {"atoms": "Mo6–O8", "group": "O", "length_ang": 1.692, "bond_order": 1.77, "charge": -0.58, "hydrogen_bonds_accepted": 0, "angle_from_the_leaving_atom": 108}, {"atoms": "Mo6–O9", "group": "OH", "length_ang": 1.865, "bond_order": 0.89, "charge": -0.76, "hydrogen_bonds_accepted": 0, "angle_from_the_leaving_atom": 115}, {"atoms": "Mo6–O10", "group": "O(P)", "length_ang": 2.97, "bond_order": 0.04, "charge": -1.03, "hydrogen_bonds_accepted": 2, "angle_from_the_leaving_atom": 74}]}, {"point": "intermediate 1", "what": "an intermediate with the bond whole, and a new group other than water on the metal", "molecules": "Mo₂H₇PO₁₂", "free_energy_at_25_C_kJ_per_mol": {"ωB97M-V": -17.1, "PBE0-D3(BJ)": -7.5, "r²SCAN-D4": -17.3, "LC-ωPBE-D3(BJ)": -19.8, "ωB97M-V in C-PCM": -32.7}, "energy_without_thermal_terms_by_ωB97M-V_kJ_per_mol": -93.1, "centre": "Mo6", "centre's_charge": 1.88, "centre's_neighbours": [{"atoms": "Mo6–O5", "group": "O(Mo), which leaves", "length_ang": 1.924, "bond_order": 0.7, "charge": -0.78, "hydrogen_bonds_accepted": 0}, {"atoms": "Mo6–O7", "group": "O", "length_ang": 1.692, "bond_order": 1.82, "charge": -0.54, "hydrogen_bonds_accepted": 0, "angle_from_the_leaving_atom": 102}, {"atoms": "Mo6–O8", "group": "O", "length_ang": 1.699, "bond_order": 1.78, "charge": -0.56, "hydrogen_bonds_accepted": 0, "angle_from_the_leaving_atom": 102}, {"atoms": "Mo6–O9", "group": "OH₂", "length_ang": 2.136, "bond_order": 0.37, "charge": -0.7, "hydrogen_bonds_accepted": 0, "angle_from_the_leaving_atom": 156}, {"atoms": "Mo6–O10", "group": "O(P)", "length_ang": 2.121, "bond_order": 0.34, "charge": -1.01, "hydrogen_bonds_accepted": 0, "angle_from_the_leaving_atom": 81}, {"atoms": "Mo6–O15", "group": "OH₂", "length_ang": 2.392, "bond_order": 0.17, "charge": -0.74, "hydrogen_bonds_accepted": 0, "angle_from_the_leaving_atom": 83}], "imaginary_modes_counted_as_real_per_cm": ["27i"]}, {"point": "saddle 2", "what": "Between the two ends of its descents, Mo6–O5 breaks and H16 moves from O13 to O1.", "unstable_mode_per_cm": "583i", "that_mode_mostly_changes": ["O13–H16", "O1–H16"], "free_energy_at_25_C_kJ_per_mol": {"ωB97M-V": 23.3, "PBE0-D3(BJ)": 12.7, "r²SCAN-D4": 5.1, "LC-ωPBE-D3(BJ)": 16.1, "ωB97M-V in C-PCM": 9.0}, "energy_without_thermal_terms_by_ωB97M-V_kJ_per_mol": -30.8, "centre": "Mo6", "centre's_charge": 1.93, "centre's_neighbours": [{"atoms": "Mo6–O5", "group": "O(Mo), which leaves", "length_ang": 2.201, "bond_order": 0.28, "charge": -0.76, "hydrogen_bonds_accepted": 0}, {"atoms": "Mo6–O7", "group": "O", "length_ang": 1.689, "bond_order": 1.78, "charge": -0.57, "hydrogen_bonds_accepted": 0, "angle_from_the_leaving_atom": 95}, {"atoms": "Mo6–O8", "group": "O", "length_ang": 1.707, "bond_order": 1.72, "charge": -0.57, "hydrogen_bonds_accepted": 1, "angle_from_the_leaving_atom": 159}, {"atoms": "Mo6–O9", "group": "OH", "length_ang": 1.898, "bond_order": 0.82, "charge": -0.78, "hydrogen_bonds_accepted": 0, "angle_from_the_leaving_atom": 78}, {"atoms": "Mo6–O14", "group": "O(P)", "length_ang": 1.981, "bond_order": 0.52, "charge": -0.94, "hydrogen_bonds_accepted": 0, "angle_from_the_leaving_atom": 79}], "other_changing_bonds": [{"atoms": "O1–H16", "length_ang": 1.156, "bond_order": 0.47}, {"atoms": "O13–H16", "length_ang": 1.256, "bond_order": 0.36}]}, {"point": "the products' complex", "molecules": "MoH₅PO₈ + MoH₂O₄", "free_energy_at_25_C_kJ_per_mol": {"ωB97M-V": 16.8, "PBE0-D3(BJ)": 13.5, "r²SCAN-D4": 11.2, "LC-ωPBE-D3(BJ)": 12.4, "ωB97M-V in C-PCM": 15.6}, "energy_without_thermal_terms_by_ωB97M-V_kJ_per_mol": -51.4, "centre": "Mo6", "centre's_charge": 1.93, "centre's_neighbours": [{"atoms": "Mo6–O5", "group": "OH(Mo), which leaves", "length_ang": 4.333, "bond_order": 0, "charge": -0.77, "hydrogen_bonds_accepted": 0}, {"atoms": "Mo6–O7", "group": "O", "length_ang": 1.691, "bond_order": 1.81, "charge": -0.55, "hydrogen_bonds_accepted": 0}, {"atoms": "Mo6–O8", "group": "O", "length_ang": 1.69, "bond_order": 1.78, "charge": -0.57, "hydrogen_bonds_accepted": 0}, {"atoms": "Mo6–O9", "group": "OH", "length_ang": 1.909, "bond_order": 0.76, "charge": -0.76, "hydrogen_bonds_accepted": 1}, {"atoms": "Mo6–O14", "group": "O(P)", "length_ang": 1.939, "bond_order": 0.6, "charge": -0.92, "hydrogen_bonds_accepted": 0}, {"atoms": "Mo6–O15", "group": "OH₂", "length_ang": 2.365, "bond_order": 0.18, "charge": -0.74, "hydrogen_bonds_accepted": 0}]}], "barrier": {"at_25_C_kJ_per_mol": {"ωB97M-V": 40.4, "r²SCAN-D4": 28.5, "LC-ωPBE-D3(BJ)": 35.9, "ωB97M-V in C-PCM": 48.3}, "range_over_the_methods_kJ_per_mol": 27.3, "that_range_as_percent_of_ωB97M-V's_barrier": 68, "by_ωB97M-V_it_runs": "from intermediate 1 to saddle 2", "its_parts_by_ωB97M-V_kJ_per_mol": {"energy_in_a_vacuum": 32.5, "the_continuum": 29.8, "zero_point_energy": -20.4, "thermal_enthalpy": 0.0, "minus_T_times_entropy": -1.5}, "the_same_rise_by_the_structures'_B3LYP-D4_kJ_per_mol": 23.3}, "rates": [{"celsius": 25, "barrier_by_ωB97M-V_kJ_per_mol": 40.4, "log10_of_the_rate_per_second_with_1_mol_per_L_of_etchant": {"ωB97M-V": 5.7, "PBE0-D3(BJ)": 9.1, "r²SCAN-D4": 7.8, "LC-ωPBE-D3(BJ)": 6.5, "ωB97M-V in C-PCM": 4.3}}, {"celsius": 80, "barrier_by_ωB97M-V_kJ_per_mol": 40.5, "log10_of_the_rate_per_second_with_1_mol_per_L_of_etchant": {"ωB97M-V": 6.9, "PBE0-D3(BJ)": 9.2, "r²SCAN-D4": 8.7, "LC-ωPBE-D3(BJ)": 7.5, "ωB97M-V in C-PCM": 5.7}}, {"celsius": 160, "barrier_by_ωB97M-V_kJ_per_mol": 51.1, "log10_of_the_rate_per_second_with_1_mol_per_L_of_etchant": {"ωB97M-V": 6.8, "PBE0-D3(BJ)": 8.1, "r²SCAN-D4": 8.3, "LC-ωPBE-D3(BJ)": 7.7, "ωB97M-V in C-PCM": 7.2}}], "no_reactants'_complex": "By ωB97M-V at 25 °C, the lowest that was found lies above both the separate reactants and a saddle or held point that leads on from it, so it's left out, and the path starts from the separate reactants.", "another_path": {"mechanism": "binding first: the metal takes a new group, beside its waters or in place of one, and the bond breaks afterwards", "points": ["saddle 1", "intermediate 1", {"point": "saddle 3", "what": "Between the two ends of its descents, H21 moves from O15 to O5.", "unstable_mode_per_cm": "573i", "that_mode_mostly_changes": ["O15–H21", "O5–H21"], "free_energy_at_25_C_kJ_per_mol": {"ωB97M-V": 25.0, "PBE0-D3(BJ)": 15.7, "r²SCAN-D4": 9.6, "LC-ωPBE-D3(BJ)": 18.2, "ωB97M-V in C-PCM": 14.5}, "energy_without_thermal_terms_by_ωB97M-V_kJ_per_mol": -35.4, "centre": "Mo6", "centre's_charge": 1.94, "centre's_neighbours": [{"atoms": "Mo6–O5", "group": "OH(Mo), which leaves", "length_ang": 2.623, "bond_order": 0.1, "charge": -0.78, "hydrogen_bonds_accepted": 0}, {"atoms": "Mo6–O7", "group": "O", "length_ang": 1.695, "bond_order": 1.73, "charge": -0.6, "hydrogen_bonds_accepted": 0, "angle_from_the_leaving_atom": 81}, {"atoms": "Mo6–O8", "group": "O", "length_ang": 1.69, "bond_order": 1.79, "charge": -0.56, "hydrogen_bonds_accepted": 0, "angle_from_the_leaving_atom": 173}, {"atoms": "Mo6–O9", "group": "OH", "length_ang": 1.879, "bond_order": 0.86, "charge": -0.77, "hydrogen_bonds_accepted": 0, "angle_from_the_leaving_atom": 74}, {"atoms": "Mo6–O14", "group": "O(P)", "length_ang": 1.92, "bond_order": 0.63, "charge": -0.91, "hydrogen_bonds_accepted": 0, "angle_from_the_leaving_atom": 77}], "other_changing_bonds": [{"atoms": "O5–H21", "length_ang": 1.165, "bond_order": 0.46}, {"atoms": "O15–H21", "length_ang": 1.249, "bond_order": 0.37}]}, {"point": "intermediate 2", "what": "an intermediate with the bond whole, and a new group other than water on the metal", "molecules": "Mo₂H₅PO₁₁ + H₂O", "free_energy_at_25_C_kJ_per_mol": {"ωB97M-V": 18.6, "PBE0-D3(BJ)": 14.9, "r²SCAN-D4": 10.9, "LC-ωPBE-D3(BJ)": 12.5, "ωB97M-V in C-PCM": 3.2}, "energy_without_thermal_terms_by_ωB97M-V_kJ_per_mol": -48.1, "centre": "Mo6", "centre's_charge": 1.95, "centre's_neighbours": [{"atoms": "Mo6–O5", "group": "OH(Mo), which leaves", "length_ang": 2.088, "bond_order": 0.39, "charge": -0.8, "hydrogen_bonds_accepted": 0}, {"atoms": "Mo6–O7", "group": "O", "length_ang": 1.691, "bond_order": 1.84, "charge": -0.53, "hydrogen_bonds_accepted": 0, "angle_from_the_leaving_atom": 89}, {"atoms": "Mo6–O8", "group": "O", "length_ang": 1.685, "bond_order": 1.81, "charge": -0.55, "hydrogen_bonds_accepted": 0, "angle_from_the_leaving_atom": 104}, {"atoms": "Mo6–O9", "group": "OH", "length_ang": 1.928, "bond_order": 0.72, "charge": -0.77, "hydrogen_bonds_accepted": 1, "angle_from_the_leaving_atom": 146}, {"atoms": "Mo6–O14", "group": "O(P)", "length_ang": 2.103, "bond_order": 0.35, "charge": -0.99, "hydrogen_bonds_accepted": 0, "angle_from_the_leaving_atom": 73}], "imaginary_modes_counted_as_real_per_cm": ["6i"]}, {"point": "saddle 4", "what": "Between the two ends of its descents, Mo6–O5 goes from 2.62 to 2.69 Å and H16 moves from O13 to O1.", "unstable_mode_per_cm": "789i", "that_mode_mostly_changes": ["O13–H16", "O1–H16"], "free_energy_at_25_C_kJ_per_mol": {"ωB97M-V": 31.6, "PBE0-D3(BJ)": 16.4, "r²SCAN-D4": 11.6, "LC-ωPBE-D3(BJ)": 23.4, "ωB97M-V in C-PCM": 36.9}, "energy_without_thermal_terms_by_ωB97M-V_kJ_per_mol": -29.9, "centre": "Mo6", "centre's_charge": 1.94, "centre's_neighbours": [{"atoms": "Mo6–O5", "group": "OH(Mo), which leaves", "length_ang": 2.657, "bond_order": 0.09, "charge": -0.8, "hydrogen_bonds_accepted": 0}, {"atoms": "Mo6–O7", "group": "O", "length_ang": 1.692, "bond_order": 1.76, "charge": -0.58, "hydrogen_bonds_accepted": 0, "angle_from_the_leaving_atom": 79}, {"atoms": "Mo6–O8", "group": "O", "length_ang": 1.689, "bond_order": 1.8, "charge": -0.56, "hydrogen_bonds_accepted": 0, "angle_from_the_leaving_atom": 175}, {"atoms": "Mo6–O9", "group": "OH", "length_ang": 1.895, "bond_order": 0.79, "charge": -0.76, "hydrogen_bonds_accepted": 1, "angle_from_the_leaving_atom": 75}, {"atoms": "Mo6–O14", "group": "O(P)", "length_ang": 1.91, "bond_order": 0.67, "charge": -0.9, "hydrogen_bonds_accepted": 0, "angle_from_the_leaving_atom": 76}], "other_changing_bonds": [{"atoms": "O1–H16", "length_ang": 1.179, "bond_order": 0.44}, {"atoms": "O13–H16", "length_ang": 1.233, "bond_order": 0.38}]}, "the products' complex"], "barrier_at_25_C_kJ_per_mol": {"ωB97M-V": 48.7, "PBE0-D3(BJ)": 24.0, "r²SCAN-D4": 28.9, "LC-ωPBE-D3(BJ)": 43.2, "ωB97M-V in C-PCM": 69.6}}, "net_reaction": {"about": "That bond's reaction with the neutral reagent, between separate molecules in the continuum with no explicit water, each at 1 mol/L but for water, which is pure. Against eight measured equilibria, ωB97M-V's net reactions are 28 kJ/mol (109%) too favourable for the four in which HF replaces a borate's OH, and 6 (47%) off on average for the rest.", "smiles": "O=P(O)(O)O + [O]=[Mo](=[O])([OH])[O][Mo](=[O])(=[O])[OH] >> O=P(O)(O)[O][Mo](=[O])(=[O])[OH] + [O]=[Mo](=[O])([OH])[OH]", "free_energy_at_25_C_kJ_per_mol": {"ωB97M-V": 11.1, "PBE0-D3(BJ)": 13.2, "r²SCAN-D4": 13.8, "LC-ωPBE-D3(BJ)": 11.1, "CCSD(T)": 18.6, "ωB97M-V in C-PCM": 16.7}, "energy_without_thermal_terms_by_ωB97M-V_kJ_per_mol": 11.8}, "other_saddles_or_held_points": {"about": "These are the structures' own B3LYP-D4 energies, with no thermal terms, above the separate reactants. None is on the paths above.", "list": [{"between": ["intermediate 1", "an intermediate with the bond whole, and a new group other than water on the metal"], "is_a_saddle": true, "energy_kJ_per_mol": -76.1, "changing_bonds_ang": ["O–H 1.23", "O–H 1.18"]}]}, "starts_in_the_search": 10519, "series": ["MO₂(OH)–OMO₂OH, in which what changes is the element M", "MoO₂(OH)–OMoO₂OH with each etchant"], "structures_ang": {"the separate cluster": ["O 0.013 0.832 -2.370", "Mo 0.244 -0.690 -1.662", "O 1.974 -1.318 -1.981", "O -0.847 -1.778 -2.377", "O -0.124 -0.597 0.179", "Mo -0.273 0.577 1.640", "O 0.750 1.913 1.423", "O 0.221 -0.248 3.037", "O -2.016 1.222 1.820", "H 2.702 -0.685 -2.125", "H -2.645 0.774 2.417"], "saddle 1": ["O 0.103 2.814 -0.281", "Mo -1.357 2.524 0.565", "O -2.234 3.970 0.572", "O -1.046 2.091 2.353", "O -2.362 1.217 -0.330", "Mo -2.195 -0.586 -0.854", "O -0.936 -0.741 -1.996", "O -3.633 -1.033 -1.627", "O -1.977 -1.788 0.555", "O 0.037 -0.085 1.040", "P 1.481 -0.191 0.680", "O 1.868 0.762 -0.514", "O 2.321 0.222 1.954", "O 2.010 -1.590 0.281", "O 1.122 -2.599 -1.862", "H -0.474 1.292 2.412", "H -1.133 -1.565 1.019", "H 1.750 -2.518 -2.597", "H 1.315 1.587 -0.534", "H 3.289 0.213 1.852", "H 1.669 -2.005 -0.609", "H 0.382 -1.992 -2.081"], "intermediate 1": ["O 2.596 -1.003 -1.605", "Mo 2.535 -0.318 -0.051", "O 4.136 -0.123 0.461", "O 1.673 -1.504 1.159", "O 1.777 1.389 -0.083", "Mo -0.054 1.884 -0.407", "O 0.001 2.370 -2.027", "O -0.198 3.335 0.464", "O -2.177 1.652 -0.361", "O -0.187 -0.200 -0.779", "P -1.194 -1.357 -0.721", "O -0.789 -2.298 0.472", "O -2.609 -0.886 -0.623", "O -0.953 -2.301 -1.975", "O -0.391 0.908 1.750", "H -1.266 -1.942 -2.824", "H -2.502 0.692 -0.449", "H 0.095 0.077 1.901", "H 0.135 -2.128 0.808", "H 2.117 -1.775 1.983", "H -0.141 1.495 2.481", "H -2.605 2.033 0.425"], "saddle 2": ["O 1.737 0.771 -2.488", "Mo 0.834 -0.728 -2.848", "O -0.739 -0.374 -3.794", "O 1.795 -1.717 -3.836", "O 0.475 -1.566 -1.345", "Mo -0.978 -1.414 0.303", "O -2.342 -1.650 -0.664", "O -1.566 -1.211 1.892", "O -0.169 -3.095 0.657", "O 1.254 1.243 1.790", "P 0.425 1.645 0.550", "O -0.527 2.794 1.070", "O 1.330 2.146 -0.548", "O -0.464 0.484 0.065", "O 0.038 0.158 3.721", "H 1.543 1.435 -1.561", "H 0.274 -3.509 -0.105", "H 0.751 0.829 2.604", "H -0.632 -0.384 3.250", "H -1.424 0.184 -3.378", "H -0.468 0.795 4.251", "H -1.146 3.161 0.414"], "the products' complex": ["O -0.067 -2.451 -0.010", "Mo 0.072 -2.285 1.695", "O 0.047 -3.819 2.434", "O 1.687 -1.489 2.139", "O -1.364 -1.305 2.317", "Mo 0.926 1.695 0.189", "O 0.210 1.742 1.721", "O 1.366 3.289 -0.160", "O 2.416 0.603 0.673", "O -1.764 -0.961 -1.457", "P -1.990 0.419 -0.739", "O -2.528 0.328 0.640", "O -3.018 1.174 -1.660", "O -0.636 1.186 -0.842", "O 1.875 1.127 -1.901", "H -2.745 1.319 -2.584", "H 2.024 -0.724 1.586", "H -1.117 -1.559 -0.989", "H 1.765 0.194 -2.152", "H -1.824 -0.645 1.701", "H 3.154 0.525 0.043", "H 1.510 1.637 -2.644"], "saddle 3": ["O -1.968 -0.230 -1.576", "Mo -0.512 0.379 -2.275", "O -0.827 1.917 -2.928", "O 0.099 -0.718 -3.672", "O 0.732 0.541 -0.958", "Mo 1.333 -1.596 0.440", "O 0.509 -2.328 -0.847", "O 1.873 -2.864 1.419", "O 2.964 -0.823 -0.079", "O -1.623 -0.392 3.388", "P -1.210 0.065 1.938", "O -1.096 1.543 1.905", "O -2.306 -0.564 1.015", "O 0.146 -0.641 1.610", "O 0.972 2.418 0.532", "H 0.050 -1.684 -3.550", "H 2.927 -0.195 -0.826", "H -1.736 -1.351 3.522", "H 0.184 2.227 1.123", "H -2.188 -0.446 0.025", "H 0.891 1.482 -0.290", "H 0.787 3.260 0.082"], "intermediate 2": ["O 0.657 2.210 1.160", "Mo -0.537 2.272 -0.111", "O -1.217 3.840 -0.110", "O 0.227 2.028 -1.642", "O -2.130 1.071 0.180", "Mo -2.180 -1.014 0.272", "O -3.604 -0.912 1.177", "O -2.638 -1.471 -1.284", "O -1.439 -2.601 1.078", "O 1.126 -2.355 1.183", "P 1.236 -0.998 0.435", "O 1.989 0.014 1.345", "O 2.055 -1.268 -0.838", "O -0.161 -0.442 0.130", "O 2.509 0.712 -2.273", "H 2.295 -0.427 -1.445", "H -1.904 -2.964 1.853", "H 0.158 -2.644 1.261", "H 3.276 1.223 -1.967", "H -2.988 1.513 0.322", "H 1.716 1.278 -2.086", "H 1.554 0.936 1.359"], "saddle 4": ["O 2.439 0.164 -1.420", "Mo 1.094 -0.779 -2.139", "O -0.178 0.296 -2.616", "O 1.681 -1.599 -3.510", "O 0.389 -1.980 -0.845", "Mo -0.764 -1.302 1.451", "O -0.144 -2.831 1.827", "O -1.580 -0.780 2.835", "O -2.157 -1.297 0.166", "O 1.339 1.975 2.652", "P 0.857 1.567 1.199", "O -0.423 2.266 0.841", "O 2.063 1.805 0.308", "O 0.616 -0.003 1.221", "O -1.895 1.241 -0.897", "H 2.272 0.984 -0.588", "H -2.046 -1.882 -0.608", "H 0.629 2.053 3.313", "H -2.219 0.386 -0.512", "H 0.575 -2.934 -0.904", "H -1.251 0.954 -1.623", "H -1.298 1.697 -0.151"]}, "run_times": ["search by a learned potential (OrbMol-v2) plus a model of solvation, 7 runs (11 to 22 atoms): 87 to 1,566 s each on 16 vCPUs (AMD EPYC).", "convergence of saddles, with the descents to their ends, by B3LYP-D4 in C-PCM water, in PySCF, 9 runs (22 atoms): 508 to 1,980 s each on 16 vCPUs (AMD EPYC).", "relaxation of the lowest candidates by B3LYP-D4 in C-PCM water, in PySCF, 14 runs (22 atoms): 122 to 1,109 s each on 16 vCPUs (AMD EPYC, Intel Xeon).", "vibrations by B3LYP-D4 in C-PCM water, in PySCF, 13 runs (22 atoms): 574 to 1,207 s each on 32 vCPUs (AMD EPYC, Intel Xeon).", "def2-TZVPD single points in PySCF, in four functionals in SMD water, and in ωB97M-V also in C-PCM and a vacuum, 16 runs (22 atoms): 792 to 1,303 s each on 8 vCPUs (AMD EPYC, Intel Xeon).", "relaxation of the lowest candidates by B3LYP-D4 in C-PCM water, in PySCF, 2 runs (11 to 12 atoms): 548 to 607 s each on 8 vCPUs (AMD EPYC, Intel Xeon).", "vibrations by B3LYP-D4 in C-PCM water, in PySCF, 2 runs (11 to 12 atoms): 150 to 165 s each on 16 vCPUs (AMD EPYC).", "relaxation of the lowest candidates by B3LYP-D4 in C-PCM water, in PySCF, 3 runs (7 to 11 atoms): 66 to 184 s each on 4 vCPUs (AMD EPYC).", "vibrations by B3LYP-D4 in C-PCM water, in PySCF, 3 runs (7 to 11 atoms): 68 to 162 s each on 4 vCPUs (AMD EPYC).", "search by a learned potential (OrbMol-v2) plus a model of solvation, 2 runs (7 to 8 atoms): 157 to 161 s each on 4 vCPUs (AMD EPYC).", "def2-TZVPD single points in PySCF, in four functionals in SMD water, and in ωB97M-V also in C-PCM and a vacuum, 5 runs (7 to 12 atoms): 99 to 608 s each on 4 vCPUs (AMD EPYC, Intel Xeon)."]}